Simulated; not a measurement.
{"formula": "CaRh4As12", "space_group": "Im-3", "property": "relaxed structure and formation energy", "method": {"name": "r²SCAN", "program": "dft", "known_error": "On compounds other than oxides and halides in our tests, it missed measured formation enthalpies by 0.06 eV per atom and volumes by 1.6% on average. Its competing phases and elements may have used any of our builds. Put on one zero, their energies agreed within 0.13 meV per atom in nine of ten, but about one magnetic run in fifty ended in another state."}, "notes": ["A learned potential took the relaxation's first steps, and DFT finished it. No distortion of lower symmetry was looked for, except any that an order of spins or orbitals brings, so the crystal may be unstable against one.", "The hull is built from a list of measured and predicted phases of these elements, in the same method. Most of those were relaxed by a learned potential and then loosely by DFT, which in a few left the potential's cell as it was.", "In our tests the cohesive energies of 22 transition metals missed by 0.4 eV per atom on average, and a compound carries its elements' errors in proportion.", "The states at the Fermi level are averaged over about 0.1 eV.", "The formation energy is relative to fcc Ca, fcc Rh and black As (not its usual form).", "Our list of phases has no other structure of this formula, so none was compared."], "values": {"formation_energy_eV_per_atom": -0.538, "energy_above_hull_meV_per_atom": 62, "cohesive_energy_eV_per_atom": 3.97, "band_gap_eV": 0.0, "states_at_fermi_level_per_eV_per_atom": 0.42, "unenhanced_sommerfeld_coefficient_mJ_per_K2_per_mol_of_atoms": 0.99, "density_g_per_cm3": 7.09, "volume_Å3_per_atom": 18.6, "magnetic_order": "none", "dimensions_of_bonding": 3, "is_polar": false, "nearest_neighbours_Å": {"Rh–As": 2.47, "Ca–As": 3.23}, "neighbours": {"Ca": "12 As at 3.23 Å [distorted CaAs₁₂ icosahedron]", "Rh": "6 As at 2.47 Å [RhAs₆ octahedron, angles 84 to 96°]", "As": "2 Rh at 2.47 Å, 2 As at 2.51 and 2.62 Å and 1 Ca at 3.23 Å"}, "shortest_distances_of_other_pairs_Å": {"Ca–Rh": 3.72}, "lowest_mixture_of_other_formulas": [{"formula": "RhAs3", "space_group": "Im-3", "share_of_atoms": 0.706, "formation_energy_eV_per_atom": -0.493, "structure_is_from": "the Materials Project"}, {"formula": "RhAs2", "space_group": "P2_1/c", "share_of_atoms": 0.176, "formation_energy_eV_per_atom": -0.568, "structure_is_from": "the Materials Project"}, {"formula": "CaAs", "space_group": "P-62m", "share_of_atoms": 0.118, "formation_energy_eV_per_atom": -1.288, "structure_is_from": "the Materials Project"}], "energy_above_that_mixture_meV_per_atom": 62}, "structure": {"cell": {"a": 8.583}, "sites": [["Ca", "2a", 0, 0, 0], ["Rh", "8c", 0.25, 0.25, 0.25], ["As", "24g", 0, 0.1464, 0.3472]], "relaxed_in": "r²SCAN", "before_relaxation": {"source": "a calculated one from the Alexandria database", "space_group": "Im-3", "cell": {"a": 8.659}, "sites": [["Ca", "2a", 0, 0, 0], ["Rh", "8c", 0.25, 0.25, 0.25], ["As", "24g", 0, 0.1474, 0.3476]]}}, "notes_on_the_results": {"notes": ["Through its 12 As, Ca shares faces with 8 Rh. Through its 6 As, Rh shares faces with 2 Ca, and corners with 6 Rh (Rh–As–Rh 121°).", "No lower state came from starting with parallel or opposed spins."]}, "run_times": {"relaxation_and_ground_state": ["The learned potential PET-MAD, first guess at the structure, which DFT may not use (17 atoms): 16 s on 4 vCPUs (AMD EPYC).", "r²SCAN single point, 6 runs (17 atoms): from 7 s (3×3×3 k-mesh, spin-polarised) to 24 s (5×5×5 k-mesh, spin-polarised, light settings) on 4 vCPUs, summing to 87 s.", "r²SCAN single point, 3 runs (spin-polarised, light settings): from 8 s (34 atoms, 54 k-points) to 15 s (17 atoms, 5×5×5 k-mesh) on 16 vCPUs (AMD EPYC), summing to 36 s.", "r²SCAN relaxation (17 atoms, 5×5×5 k-mesh, 4 steps): 6 s on 16 vCPUs (AMD EPYC).", "r²SCAN single point with band energies (17 atoms, 6×6×6 k-mesh, bands at 59 k-points): 13 s on 16 vCPUs (AMD EPYC).", "Together these used 22 vCPU-minutes."]}}